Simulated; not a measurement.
{"material": "amorphous Ti₀.₉Mg₀.₁O₁.₉ on GaN", "family": "amorphous insulators on GaN and silicon carbide", "design": {"channel": "GaN", "host": "Ti", "guest": "Mg", "share": 0.1, "nitrogen": 0}, "what": "one cell of amorphous Ti₀.₉Mg₀.₁O₁.₉", "formula": "Mg4Ti33O70", "method": "Quenched from the melt with the learned potential PET-MAD, which also gave the vibrations, and relaxed with its cell in r²SCAN (our DFT code). The gap with vibrations is from one snapshot, so its difference from the gap at rest is noisy. A gap is at Γ. It passes over one filled level for every 20 anions, and up to as many empty ones that are spread over fewer than ten atoms. The number of empty levels that are passed over is 2 in r²SCAN, 2 in HSE06, and in dielectric-dependent PBE0 2 at rest and 1 in the snapshot. So those four gaps may not all end on the same level. With 1 empty level passed over in each, and the same filled ones, the gaps would be 3.32, 4.52, 5.12 and 5.16 eV. Our DFT code is version 0.2.0, and VASP is version 6.6.1, in our patched build r10. PET-MAD gives forces in two ways, as the gradient of its energy and by a quicker direct prediction, which needn't agree with it. This cell was quenched with the gradient, and the glasses in the method's own check against measurements with the direct forces. The optical permittivity is from r²SCAN in VASP.", "check_against_measurements": {"summary": "Barriers for holes were compared with 18 photoemission values from three groups, mostly of simple oxides on GaN. A change of insulator within one group's values was 0.63 eV off, against 1.03 eV for predicting no change, but among the metal oxides alone it was hardly better than predicting no change. Barriers for electrons failed the same check (1.6 eV off, no better than no change), and oxynitrides, the interface's own dipole and the other properties are unchecked.", "properties": {"barrier for holes": {"bar": "missed, with an error in a change of 0.63 eV, where 0.5 was allowed and predicting no change gives 1.03", "least_change_taken_as_resolved": "0.65 eV"}}, "failed": {"barrier for electrons": "an error in a change of 1.63 eV, against a bar of 0.50 and 1.60 for predicting no change"}}, "known_limit": "Against 12 measured cases on GaN and SiC, ten of this method's conduction edges were within about 0.8 eV, as often high as low. MgO's was about 3 eV too low, and that of an oxide of Al and Ti 1.5 eV too high. So a change in the barrier for electrons between insulators was no better than predicting none.", "caveats": ["By our own rule, a cell is partly crystallised if its cations' strongest Bragg peak is over half a perfect crystal's. Glassy ones have 0.15 to 0.4 of it, and some lie between.", "The hybrid's gaps of these glasses can miss those of real films by about 2 eV either way. Silica's is 9.9 eV against a measured 8.9 (Afanas'ev and Stesmans, 2000), and MgO's barriers on GaN are 2.3 eV for holes and 0.1 for electrons, against a measured 1.2 and 2.8 (Supardan and colleagues, 2019)."], "quench_ps": 13.8, "partly_crystallised": false, "density_g_cm3": 3.301, "optical_permittivity_zz": 4.302, "gap_ev": {"r2scan": 3.451, "hse06": 4.629, "dielectric_dependent_pbe0": 5.229, "dielectric_dependent_pbe0_with_vibrations": 5.164}, "cations": {"Mg": {"anions_around": 5.0, "median_bond_angstrom": 2.04}, "Ti": {"anions_around": 5.394, "median_bond_angstrom": 1.92}}, "largest_force_left_ev_angstrom": 0.039, "structure_from_learned_potential": {"lattice_angstrom": [[11.268, 0.0, 0.0], [0.0, 11.268, 0.0], [0.0, 0.0, 11.268]], "sites_fractional": [["O", 0.4527, 0.0624, 0.3652], ["O", 0.1289, 0.5012, 0.2464], ["O", 0.8676, 0.3214, 0.8683], ["O", 0.0824, 0.6354, 0.7762], ["O", 0.8626, 0.68, 0.6191], ["O", 0.5131, 0.9821, 0.8105], ["Ti", 0.5011, 0.2105, 0.4052], ["Ti", 0.4167, 0.7222, 0.9886], ["Ti", 0.8329, 0.9602, 0.7803], ["O", 0.329, 0.3971, 0.8305], ["Ti", 0.8378, 0.55, 0.5236], ["O", 0.7378, 0.0743, 0.8517], ["O", 0.4477, 0.53, 0.3189], ["Ti", 0.0799, 0.0026, 0.8724], ["Ti", 0.1817, 0.1439, 0.653], ["O", 0.1823, 0.0395, 0.533], ["Ti", 0.0979, 0.5153, 0.8801], ["O", 0.8429, 0.848, 0.4305], ["O", 0.0698, 0.2025, 0.1127], ["O", 0.7189, 0.649, 0.4445], ["Ti", 0.839, 0.4326, 0.9776], ["Ti", 0.3799, 0.6752, 0.2376], ["Ti", 0.5202, 0.09, 0.1717], ["O", 0.0653, 0.2436, 0.594], ["O", 0.6975, 0.3756, 0.0662], ["O", 0.5939, 0.8659, 0.5037], ["Ti", 0.4713, 0.7628, 0.6017], ["O", 0.4535, 0.4002, 0.0603], ["O", 0.0716, 0.8708, 0.4433], ["O", 0.2316, 0.9973, 0.7444], ["Mg", 0.6828, 0.7024, 0.8478], ["O", 0.436, 0.8002, 0.1321], ["O", 0.4413, 0.6285, 0.5338], ["O", 0.4493, 0.4082, 0.6159], ["Ti", 0.1273, 0.856, 0.2946], ["O", 0.5825, 0.7764, 0.9736], ["Ti", 0.8755, 0.736, 0.3156], ["O", 0.3236, 0.8292, 0.9193], ["O", 0.9475, 0.6054, 0.3852], ["Mg", 0.9759, 0.7603, 0.7381], ["O", 0.9621, 0.537, 0.9596], ["O", 0.3926, 0.3262, 0.4028], ["O", 0.4136, 0.1782, 0.866], ["Ti", 0.2403, 0.9009, 0.5997], ["Ti", 0.4162, 0.2973, 0.7425], ["Ti", 0.1157, 0.3535, 0.1604], ["Mg", 0.4099, 0.3673, 0.2278], ["O", 0.6951, 0.457, 0.2893], ["O", 0.7401, 0.7142, 0.2249], ["O", 0.3352, 0.607, 0.0992], ["Ti", 0.5672, 0.1141, 0.86], ["O", 0.481, 0.5732, 0.918], ["Ti", 0.3359, 0.4743, 0.9704], ["Ti", 0.2124, 0.7469, 0.8059], ["O", 0.3786, 0.083, 0.1151], ["O", 0.6225, 0.7336, 0.6801], ["O", 0.8216, 0.8105, 0.8228], ["O", 0.953, 0.4313, 0.5149], ["O", 0.2581, 0.2789, 0.1889], ["O", 0.5161, 0.7457, 0.3221], ["O", 0.6197, 0.223, 0.5102], ["O", 0.9286, 0.0118, 0.933], ["Ti", 0.2049, 0.117, 0.131], ["Ti", 0.3817, 0.4768, 0.4892], ["O", 0.3247, 0.2125, 0.6412], ["O", 0.7204, 0.5453, 0.9246], ["O", 0.0925, 0.8393, 0.8713], ["O", 0.8, 0.1594, 0.1406], ["Ti", 0.6228, 0.8066, 0.1326], ["O", 0.7856, 0.9345, 0.6187], ["Ti", 0.5899, 0.4992, 0.0245], ["Ti", 0.0824, 0.4822, 0.3952], ["O", 0.7253, 0.4569, 0.5963], ["O", 0.0763, 0.1607, 0.798], ["O", 0.7454, 0.9071, 0.0801], ["O", 0.0624, 0.3188, 0.3512], ["O", 0.2508, 0.7484, 0.2959], ["O", 0.604, 0.097, 0.0284], ["O", 0.581, 0.944, 0.2313], ["Ti", 0.6254, 0.5907, 0.3071], ["O", 0.5505, 0.238, 0.2489], ["O", 0.912, 0.384, 0.1362], ["Ti", 0.9762, 0.2784, 0.7448], ["O", 0.5911, 0.2602, 0.7548], ["Ti", 0.7858, 0.3136, 0.2059], ["O", 0.1772, 0.426, 0.0159], ["O", 0.0664, 0.4043, 0.769], ["O", 0.9813, 0.9638, 0.6994], ["O", 0.992, 0.7973, 0.2255], ["O", 0.9379, 0.09, 0.459], ["Ti", 0.4978, 0.8986, 0.3826], ["Ti", 0.6921, 0.3027, 0.6293], ["Ti", 0.9517, 0.2628, 0.4592], ["Ti", 0.9472, 0.9539, 0.5235], ["O", 0.1689, 0.999, 0.2347], ["Mg", 0.3472, 0.0051, 0.8834], ["O", 0.1936, 0.0425, 0.98], ["O", 0.3504, 0.7885, 0.7031], ["O", 0.8257, 0.2788, 0.3606], ["O", 0.8422, 0.2461, 0.6354], ["O", 0.5769, 0.6103, 0.1402], ["O", 0.3717, 0.8666, 0.4921], ["Ti", 0.7795, 0.0522, 0.025], ["O", 0.2207, 0.4963, 0.4816], ["Ti", 0.7333, 0.7862, 0.5667], ["O", 0.2554, 0.6116, 0.8941], ["O", 0.1385, 0.7932, 0.6472]]}, "structure_after_r2scan": {"lattice_angstrom": [[11.179, 0.012, 0.318], [0.012, 11.355, -0.038], [0.318, -0.038, 11.092]], "sites_fractional": [["O", 0.4457, 0.0636, 0.3794], ["O", 0.1319, 0.5041, 0.2408], ["O", 0.8779, 0.311, 0.8755], ["O", 0.0619, 0.6449, 0.809], ["O", 0.8554, 0.6791, 0.6199], ["O", 0.5241, 0.9707, 0.8274], ["Ti", 0.4636, 0.2119, 0.4433], ["Ti", 0.4271, 0.7241, 0.9852], ["Ti", 0.8344, 0.9607, 0.7826], ["O", 0.3484, 0.388, 0.8251], ["Ti", 0.8335, 0.5503, 0.5217], ["O", 0.7385, 0.0802, 0.8494], ["O", 0.4417, 0.5324, 0.319], ["Ti", 0.0844, 0.0119, 0.8709], ["Ti", 0.1973, 0.1436, 0.6343], ["O", 0.1916, 0.04, 0.5174], ["Ti", 0.0963, 0.5138, 0.8886], ["O", 0.8456, 0.8489, 0.4282], ["O", 0.0696, 0.2017, 0.111], ["O", 0.7162, 0.6563, 0.4451], ["Ti", 0.8409, 0.4225, 0.9866], ["Ti", 0.3816, 0.676, 0.2356], ["Ti", 0.519, 0.0993, 0.1893], ["O", 0.0812, 0.2485, 0.5839], ["O", 0.6934, 0.3766, 0.0773], ["O", 0.5911, 0.8676, 0.5062], ["Ti", 0.4687, 0.7601, 0.6011], ["O", 0.4521, 0.4033, 0.0569], ["O", 0.0777, 0.8695, 0.4561], ["O", 0.2308, 0.9976, 0.7299], ["Mg", 0.6894, 0.6906, 0.841], ["O", 0.4419, 0.8026, 0.1323], ["O", 0.4427, 0.6234, 0.5384], ["O", 0.4502, 0.3975, 0.5981], ["Ti", 0.1286, 0.8579, 0.2968], ["O", 0.5949, 0.7731, 0.9719], ["Ti", 0.8743, 0.7351, 0.3114], ["O", 0.3216, 0.8205, 0.9213], ["O", 0.9427, 0.6041, 0.3806], ["Mg", 0.9729, 0.7584, 0.7295], ["O", 0.9635, 0.5253, 0.988], ["O", 0.3652, 0.3314, 0.3996], ["O", 0.4099, 0.1639, 0.8422], ["Ti", 0.2278, 0.8935, 0.5891], ["Ti", 0.431, 0.2892, 0.7282], ["Ti", 0.1141, 0.3498, 0.1639], ["Mg", 0.4093, 0.36, 0.2269], ["O", 0.6908, 0.4615, 0.301], ["O", 0.7415, 0.7181, 0.2212], ["O", 0.3383, 0.6139, 0.0927], ["Ti", 0.5666, 0.1095, 0.8653], ["O", 0.4897, 0.5768, 0.912], ["Ti", 0.3393, 0.4756, 0.9624], ["Ti", 0.206, 0.744, 0.8111], ["O", 0.3792, 0.0897, 0.1311], ["O", 0.6166, 0.734, 0.6825], ["O", 0.8211, 0.8116, 0.8228], ["O", 0.9529, 0.4373, 0.5213], ["O", 0.2553, 0.2778, 0.1862], ["O", 0.5158, 0.7474, 0.3225], ["O", 0.6069, 0.2178, 0.5105], ["O", 0.9272, 0.0226, 0.9298], ["Ti", 0.2065, 0.1171, 0.1287], ["Ti", 0.3732, 0.4797, 0.4827], ["O", 0.3553, 0.1937, 0.6055], ["O", 0.7283, 0.5342, 0.9197], ["O", 0.095, 0.8525, 0.8739], ["O", 0.7848, 0.1586, 0.1564], ["Ti", 0.6257, 0.8092, 0.1309], ["O", 0.783, 0.9383, 0.6211], ["Ti", 0.5923, 0.4974, 0.0229], ["Ti", 0.0811, 0.4876, 0.3929], ["O", 0.7172, 0.4544, 0.5927], ["O", 0.0866, 0.165, 0.7878], ["O", 0.7453, 0.9155, 0.0756], ["O", 0.0602, 0.3252, 0.3463], ["O", 0.2494, 0.7497, 0.297], ["O", 0.6006, 0.107, 0.0327], ["O", 0.5805, 0.9476, 0.2349], ["Ti", 0.6224, 0.597, 0.311], ["O", 0.5388, 0.2413, 0.2675], ["O", 0.9036, 0.3722, 0.149], ["Ti", 0.9884, 0.2842, 0.7411], ["O", 0.599, 0.2634, 0.7537], ["Ti", 0.7725, 0.3128, 0.2233], ["O", 0.1836, 0.4236, 0.0133], ["O", 0.0779, 0.4102, 0.7657], ["O", 0.9843, 0.9609, 0.6904], ["O", 0.9986, 0.7982, 0.2258], ["O", 0.9443, 0.0939, 0.4539], ["Ti", 0.4981, 0.9031, 0.3841], ["Ti", 0.6967, 0.2989, 0.6161], ["Ti", 0.9517, 0.263, 0.4639], ["Ti", 0.9415, 0.9579, 0.5217], ["O", 0.1647, 0.9998, 0.2351], ["Mg", 0.3483, 0.9902, 0.8636], ["O", 0.2022, 0.0461, 0.9737], ["O", 0.3453, 0.7947, 0.7041], ["O", 0.8192, 0.285, 0.3803], ["O", 0.8518, 0.2507, 0.6322], ["O", 0.5795, 0.6089, 0.1412], ["O", 0.3655, 0.8581, 0.4888], ["Ti", 0.7755, 0.0623, 0.028], ["O", 0.2131, 0.5103, 0.4825], ["Ti", 0.7295, 0.7897, 0.5667], ["O", 0.2546, 0.6, 0.8794], ["O", 0.139, 0.7746, 0.6508]]}, "run_times": ["r²SCAN and HSE06 on the channel's crystal in our DFT code (4 atoms): 11 s on 16 vCPUs (Intel Xeon).", "melt and quench of the insulator on the channel with PET-MAD, 10 runs (290 atoms): 891 to 1,621 s each on 16 vCPUs (AMD EPYC, Intel Xeon).", "r²SCAN relaxation of the stack in our DFT code, 10 runs (380 atoms): 381 to 941 s each on 16 vCPUs (AMD EPYC, Intel Xeon).", "melt, quench and vibrations of the glass with PET-MAD, on its energy's gradient, 6 runs (107 atoms): 3,519 to 4,189 s each on 4 vCPUs (AMD EPYC).", "r²SCAN relaxation of the glass in our DFT code, 6 runs (107 atoms): 261 to 905 s each on 16 vCPUs (AMD EPYC, Intel Xeon).", "levels of the glass in our DFT code, once with HSE06 and twice with dielectric-dependent PBE0, 6 runs (107 atoms): 332 to 819 s each on 16 vCPUs (AMD EPYC, Intel Xeon)."]}